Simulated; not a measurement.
{"formula": "ZrV6Sn6", "space_group": "P6/mmm", "property": "magnetic moments under pressure", "method": {"name": "r²SCAN, from cells of slightly less and more volume with the shape and atoms relaxed, at 0 K", "program": "dft", "known_error": "In our tests of r²SCAN on three strongly magnetic metals, the net moment's fall with pressure was within 12% of the measured one in two of them, but three times too small in YFe₂, and in 29 crystals whose d ln m/d ln V was 1 or more, another meta-GGA found no magnetic order in half, and typically differed by a factor of two in the rest."}, "notes": ["The values leave out spin–orbit coupling."], "caution": "The crystal's structure or ground state is in some doubt; see the notes after the results.", "values": {"log_moment_slope_with_log_volume": 5.18, "hydrostatic_bulk_modulus_GPa": 112}, "structure": {"cell": {"a": 5.461, "c": 9.196}, "sites": [["Zr", "1a", 0, 0, 0], ["V", "6i", 0.5, 0, 0.2469], ["Sn", "2c", "1/3", "2/3", 0], ["Sn", "2d", "1/3", "2/3", 0.5], ["Sn", "2e", 0, 0, 0.3279]], "relaxed_in": "r²SCAN", "starting_structure": "a guess, made by putting other elements into another crystal's structure, and relaxing or resizing it with learned potentials"}, "ground_state": {"method": "r²SCAN", "program": "dft", "energy_above_hull_meV_per_atom": 0, "magnetic_order": "ferrimagnetic"}, "notes_on_the_results": {"notes": ["With 2% less and more volume (steps of 0.02 in ln V), and the shape and atoms relaxed, in the same magnetic order, the pressure changes by +2.36 and −2.10 GPa, which is a bulk modulus of 112 GPa. Each 1% of volume changes a by 0.35% and c by 0.30%.", "The integral of the spin density's size, which is 0.58 μB per atom, changes by −10.22% when squeezed and by +10.48% when stretched, so d ln m/d ln V is 5.18. The net moment changes by −0.118 and +0.134 μB per formula unit.", "The remaining notes are on the crystal's structure and ground state.", "Only some starts reach its moments, and DFT often gives such a metal moments that the real one lacks, so this one's may not be real.", "In its magnetic order, a distortion strains the crystal by up to 0.3%, which is averaged out in the structure that is given."]}, "run_times": {"this_property": ["r²SCAN relaxation in a fixed cell, 6 runs (13 atoms, 360 k-points, spin-polarised): from 33 s (3 steps) to 63 s (4 steps) on 16 vCPUs (AMD EPYC), summing to 4.5 min."]}}